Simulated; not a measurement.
{"formula": "MgSb2O6", "space_group": "P4_2/mnm", "property": "core-level binding energy in X-ray photoemission", "of": {"line": "O 1s"}, "method": {"name": "HSE06 without the valence electrons' spin–orbit coupling, with a core electron taken out of one atom in a supercell of 72 atoms, and the valence electrons relaxed (ΔSCF)", "program": "dft", "known_error": "In our tests without moments, this calculation in HSE06 missed 25 measured lines of B to Ti by 0.45 eV on average, mostly on the low side."}, "notes": ["The hole leaves the supercell charged. The DFT code adds 0.58 eV for its periodic images, with the electrons' permittivity of 3.7 to 4.0 that it gives in r²SCAN.", "Counted from the valence band's top, an energy tells as much of that top as of the atom's charge, and a spectrum that is counted from the Fermi level would lie higher.", "The sites of O are numbered as the structure lists them, and a value without a site is the mean over its atoms.", "The energies are the calculation's own, with no measured line to set their scale. In the supercell, the DFT code's search for a lower state of the electrons was off. Satellites, vibrations and surfaces are left out.", "The remaining notes are on the crystal's structure and ground state.", "The gap in r²SCAN is typically 20 to 30% too narrow, by our tests."], "values": {"binding_energy_from_the_valence_band_top_eV": 527.24, "binding_energy_from_the_valence_band_top_by_site_eV": {"O1": 527.24, "O2": 527.23}, "counted_from": "the valence band's top"}, "structure": {"cell": {"a": 4.668, "c": 9.264}, "sites": [["Mg", "2a", 0, 0, 0], ["Sb", "4e", 0, 0, 0.3323], ["O", "4f", 0.3101, 0.3101, 0], ["O", "8j", 0.3016, 0.3016, 0.328]], "relaxed_in": "r²SCAN", "starting_structure": "a measured one from the Crystallography Open Database"}, "ground_state": {"method": "r²SCAN", "program": "dft", "energy_above_hull_meV_per_atom": 0, "magnetic_order": "none"}, "notes_on_the_results": {"notes": ["The same calculation in plain r²SCAN gives a mean of 528.79 eV. Part of that difference is the core's own, and alike in all of the element's crystals."]}, "run_times": {"this_property": ["HSE06 single point (18 atoms, 36 k-points): 10 s on 16 vCPUs (AMD EPYC).", "r²SCAN DFPT permittivity and Born charges with their ground state (18 atoms, 100 k-points, further k-points of its own for the field's response): 20 s on 16 vCPUs (AMD EPYC).", "pydefect, image-charge correction: 1 s on 4 vCPUs (Intel Xeon).", "HSE06 ΔSCF core-level binding energy from a ground state and a spin-polarised core-hole run, 2 runs (72 atoms, 9 k-points): 23 to 32 min each on 16 vCPUs (AMD EPYC).", "r²SCAN single point (18 atoms, 36 k-points): 7 s on 4 vCPUs (AMD EPYC).", "r²SCAN ΔSCF core-level binding energy from a ground state and a spin-polarised core-hole run, 2 runs (72 atoms, 9 k-points): 47 to 99 s each on 16 vCPUs (AMD EPYC).", "Together these used 16 vCPU-hours."]}}